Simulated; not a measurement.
{"formula": "NH4VBP2O8(OH)", "space_group": "P2_1/c", "property": "orbital make-up of the electronic states", "method": {"name": "r²SCAN+U (U = 1 eV on V), with Löwdin's projections of the states", "program": "our DFT code", "known_error": "In our tests on eleven compounds of Cr to Ni, VASP's U, which acts on other orbitals than our DFT code's, gave the d states 1 to 9 points more of the valence edge, in one made the lowest empty state another band's, and moved the d states' centre up by up to 0.4 eV and the anion's p down by up to 0.6 in the five where those were compared, while another choice of orbitals often changes a share by 10 to 60% of itself."}, "notes": ["Our DFT code projects the states on free atoms' orbitals, made orthogonal by Löwdin's method, and our own script averages over energy, so counts and shares are approximate.", "A shell's centre is the mean energy of the middle 80% of its filled states, over all its element's atoms, and its marks are the means around their 10% and 90% points. Its count includes its share of the bonds, so a formally empty shell has one too.", "Energies are from the valence-band top, and states are counted down to −12 eV. A shell may have gaps between its marks, so its centre is a mean and needn't be a level. Weight in a distant band can pull a mark far out, and the centre too.", "The U lowers the filled states of the shell that it acts on and raises the empty ones, so these figures depend on its size.", "The shares of the highest filled and the lowest empty state are means over any states that are degenerate with them. Those within 0.3 eV can differ, since a flatter band nearby can outweigh that state.", "The rest of the states lies in shells that aren't named, such as most elements' outer s, or in no orbital, as between the atoms. Most metals' empty p shells aren't projected on, so their neighbours' counts and shares take in part of that weight.", "The remaining notes are on the crystal's structure and ground state.", "In our tests on oxides, the gap in r²SCAN with a U missed measured ones by 0.5 eV on average, and was about as often too wide as too narrow.", "r²SCAN+U can choose the wrong magnetic order, or give one to a crystal that really has none."], "caution": "Some of these results are doubtful; see the notes after them.", "structure": {"cell": {"a": 9.457, "b": 8.256, "c": 9.772, "beta": 103.71}, "sites": [["N", "4e", 0.1704, 0.0929, 0.0665], ["H", "4e", 0.1024, 0.1858, 0.0232], ["H", "4e", 0.1361, 0.0459, 0.1516], ["H", "4e", 0.1699, 0.0038, -0.0073], ["H", "4e", 0.2733, 0.1363, 0.1049], ["H", "4e", 0.3922, 0.09, 0.4999], ["V", "4e", 0.2126, 0.6527, 0.9333], ["B", "4e", 0.3317, 0.065, 0.6902], ["P", "4e", 0.0768, 0.5614, 0.2043], ["P", "4e", 0.4219, 0.7446, 0.7204], ["O", "4e", 0.0735, 0.5114, 0.8039], ["O", "4e", 0.084, 0.6672, 0.0786], ["O", "4e", 0.1164, 0.6515, 0.3462], ["O", "4e", 0.1865, 0.0833, 0.7155], ["O", "4e", 0.3113, 0.05, 0.5345], ["O", "4e", 0.3475, 0.6297, 0.801], ["O", "4e", 0.3706, 0.7263, 0.5614], ["O", "4e", 0.4081, 0.5758, 0.2639], ["O", "4e", 0.4098, 0.2146, 0.7369]], "relaxed_in": "r²SCAN+U (U = 1 eV on V)", "starting_structure": "a measured one from the Crystallography Open Database"}, "values": {"filled_shells": {"N 2p": {"electrons_per_atom": 4.2, "centre_eV": -8.66, "lower_mark_eV": -9.1, "upper_mark_eV": -6.8}, "H 1s": {"electrons_per_atom": 0.4, "centre_eV": -8.76, "lower_mark_eV": -9.3, "upper_mark_eV": -7.6}, "V 3d": {"electrons_per_atom": 3.1, "centre_eV": -2.22, "lower_mark_eV": -6.9, "upper_mark_eV": -0.1}, "B 2p": {"electrons_per_atom": 1.1, "centre_eV": -8.31, "lower_mark_eV": -10.5, "upper_mark_eV": -5.2}, "P 3p": {"electrons_per_atom": 1.1, "centre_eV": -6.9, "lower_mark_eV": -9.4, "upper_mark_eV": -4.1}, "O 2p": {"electrons_per_atom": 5.0, "centre_eV": -4.7, "lower_mark_eV": -8.7, "upper_mark_eV": -2.4}}, "shares_within_0.3_eV_of_the_valence_band_top_percent": {"V 3d": 76, "O 2p": 21, "P 3p": 1, "the rest": 2}, "shares_within_0.3_eV_of_the_conduction_band_bottom_percent": {"V 3d": 85, "O 2p": 11, "P 3p": 1, "the rest": 2}, "shares_of_the_highest_filled_state_percent": {"V 3d": 73, "O 2p": 24, "P 3p": 1, "the rest": 2}, "shares_of_the_lowest_empty_state_percent": {"V 3d": 85, "O 2p": 11, "P 3p": 1, "the rest": 2}}, "ground_state": {"method": "r²SCAN+U", "program": "our DFT code", "energy_above_hull_meV_per_atom": 0, "magnetic_order": "antiferromagnetic", "kind_of_order_is_decided_in_this_method": false}, "notes_on_the_results": {"notes": ["What a shell has below the lowest energy that is counted, as in the 2s bands of N, O and F, is left out, so its count can be short. That limit may run through a band here, so the marks and centres of B 2p may depend on it.", "The remaining notes are on the crystal's structure and ground state.", "The magnetic order is undecided, since the lowest states are too close to rank with confidence.", "The gap depends on the order: in r²SCAN+U and on the same k-points, another state, with a net moment of 1.0 μB per formula unit, has a gap that is 0.10 eV narrower.", "The electrons with a U may settle in several states, and this is the lowest that a search found in this cell."]}, "run_times": {"this_property": ["Our DFT code, r²SCAN+U single point with density of states (76 atoms, 3×3×3 k-mesh, 252-point k-mesh for the density of states, spin-polarised): 9.1 min on 16 vCPUs (AMD EPYC)."]}}